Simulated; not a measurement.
{"formula": "Na2CdGeS4", "space_group": "I-4", "property": "orbital make-up of the electronic states", "method": {"name": "r²SCAN+rVV10, with Löwdin's projections of the states", "program": "our DFT code", "known_error": "In our tests on 61 crystals, our DFT code and VASP agreed within 0.05 eV on a centre and 1 point on a share nine times in ten, but another choice of orbitals often changes a share by 10 to 60% of itself, and typically moves a centre by 0.1 eV, or by 0.3 for an early metal's d and 0.7 for a metal's p."}, "notes": ["Our DFT code projects the states on free atoms' orbitals, made orthogonal by Löwdin's method, and our own script averages over energy, so counts and shares are approximate.", "A shell's centre is the mean energy of the middle 80% of its filled states, over all its element's atoms, and its marks are the means around their 10% and 90% points. Its count includes its share of the bonds, so a formally empty shell has one too.", "In our tests against measurement (in arXiv:1505.05245 and arXiv:2007.11150), r²SCAN put the d states of Zn and Cd 1.6 to 3.2 eV too high.", "Energies are from the valence-band top, and states are counted down to −17 eV. A shell may have gaps between its marks, so its centre is a mean and needn't be a level. Weight in a distant band can pull a mark far out, and the centre too.", "The shares of the highest filled and the lowest empty state are means over any states that are degenerate with them. Those within 0.3 eV can differ, since a flatter band nearby can outweigh that state.", "The remaining notes are on the crystal's structure and ground state.", "The gap in r²SCAN+rVV10 is typically 20 to 30% too narrow, by our tests."], "caution": "Some of these results are doubtful; see the notes after them.", "values": {"filled_shells": {"Cd 4d": {"electrons_per_atom": 10.0, "centre_eV": -7.34, "lower_mark_eV": -7.7, "upper_mark_eV": -6.7}, "Ge 4s": {"electrons_per_atom": 1.2, "centre_eV": -9.71, "lower_mark_eV": -13.4, "upper_mark_eV": -6.2}, "Ge 4p": {"electrons_per_atom": 2.2, "centre_eV": null, "lower_mark_eV": null, "upper_mark_eV": -2.5}, "S 3p": {"electrons_per_atom": 4.9, "centre_eV": -1.62, "lower_mark_eV": -4.5, "upper_mark_eV": -0.3}}, "shares_within_0.3_eV_of_the_valence_band_top_percent": {"S 3p": 94, "Cd 4d": 3, "the rest": 2}, "shares_within_0.3_eV_of_the_conduction_band_bottom_percent": {"S 3p": 22, "Ge 4s": 13, "the rest": 64}, "shares_of_the_highest_filled_state_percent": {"S 3p": 96, "Cd 4d": 2, "the rest": 2}, "shares_of_the_lowest_empty_state_percent": {"S 3p": 16, "Ge 4s": 12, "the rest": 72}}, "structure": {"cell": {"a": 6.464, "c": 9.26}, "sites": [["Na", "2a", 0, 0, 0], ["Na", "2c", 0, 0.5, 0.25], ["Cd", "2b", 0, 0, 0.5], ["Ge", "2d", 0, 0.5, 0.75], ["S", "8g", 0.1983, 0.2817, 0.6277]], "relaxed_in": "r²SCAN+rVV10", "starting_structure": "a calculated one, made by putting other elements into a structure from the Materials Project or the Crystallography Open Database and relaxing it with the learned potential PET-OMat"}, "ground_state": {"method": "r²SCAN+rVV10", "program": "our DFT code", "energy_above_hull_meV_per_atom": 20, "magnetic_order": "none"}, "notes_on_the_results": {"notes": ["Part of Ge 4p lies far down, among the s bands, which pull its lower mark down to −11.9 eV, and can pull its centre too, which comes out at −5.91 eV, so neither is given as a value.", "The rest of the states lies in shells that aren't named, such as most elements' outer s, or in no orbital, as between the atoms. At the conduction-band bottom it is so large that the named shells are a poor description. Most metals' empty p shells aren't projected on, so their neighbours' counts and shares take in part of that weight.", "The remaining notes are on the crystal's structure and ground state.", "The crystal's relaxation began in space group C2 with 8 atoms in the primitive cell, and ended within 0.03 Å of the higher symmetry of space group I-4."]}, "run_times": {"this_property": ["Our DFT code, r²SCAN+rVV10 single point with density of states (8 atoms, 6×6×6 k-mesh, 12×12×12 k-mesh for the density of states): 60 s on 16 vCPUs (Intel Xeon)."]}}